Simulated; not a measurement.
{"formula": "Co5Si2B", "space_group": "I4/mcm", "property": "Bader charges", "method": {"name": "r²SCAN, with Bader's analysis of the density", "program": "our DFT code", "known_error": "In our tests on over 100 crystals, our DFT code's and VASP's mean charges of an element differed by 0.01 e in the median, and by about 0.3 e at most, in perchlorates, where our DFT code's match a calculation with all the electrons."}, "notes": ["Sites are numbered by element in the order of the structure's list, and are given only where an element's atoms differ by 0.05 e or more.", "A Bader charge is not an oxidation state: in a salt it's usually smaller, and in an alloy it also counts how the atoms share the space.", "Our own script averages the atoms' charges, and gives any maximum of the density on a bond between two like atoms of a non-metal or metalloid to those atoms.", "Electrons between the atoms, as in an electride, count as an atom's unless the density has a maximum there.", "The remaining notes are on the crystal's structure and ground state.", "r²SCAN puts the magnetic metals Cr, Fe and Co too low in energy beside many of their compounds, so one that has been made can seem unstable, most of all where that element is among its competing phases.", "r²SCAN can give a metal moments that are too large, or that the real one lacks, and can choose the wrong order."], "values": {"mean_charges_e": {"Co": -0.09, "Si": 0.36, "B": -0.29}, "charges_of_unlike_sites_e": {"Co1": -0.16, "Co2": -0.07}, "mean_basin_volumes_Å3": {"Co": 10.2, "Si": 10.5, "B": 7.2}}, "structure": {"cell": {"a": 8.551, "c": 4.343}, "sites": [["Co", "4b", 0, 0.5, 0.25], ["Co", "16k", 0.0732, 0.2052, 0], ["Si", "8h", 0.1684, 0.6684, 0], ["B", "4a", 0, 0, 0.25]], "relaxed_in": "r²SCAN", "starting_structure": "a calculated one from the Open Quantum Materials Database"}, "ground_state": {"method": "r²SCAN", "program": "our DFT code", "energy_above_hull_meV_per_atom": 27, "magnetic_order": "ferromagnetic"}, "run_times": {"this_property": ["Our DFT code, r²SCAN single point with Bader charges (16 atoms, 648 k-points, spin-polarised): 46 s on 16 vCPUs (AMD EPYC)."]}}